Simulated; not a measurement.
{"material": "Ru(0001) on Si-ended La₂SiO₅(010) (X1 oxyorthosilicate structure)", "family": "metal films on oxides and halides", "design": {"metal": "Ru(0001)", "substrate": "La2SiO5(010):Si"}, "interface": "Ru(0001) on Si-ended La₂SiO₅(010) (X1 oxyorthosilicate structure)", "metal_structure": "hcp", "model": "A clean film on a clean face, at 0 K. It is strained to a common cell with at least six of its atoms to a layer, and never to a smaller one or a multiple of that, even where the two lattices match, so it usually meets the face at many different sites. The work of adhesion is the work to part them, or twice the metal's surface energy if that is less. The contact angle follows from it by the Young–Dupré equation.", "method": "r²SCAN+rVV10 with PAW at 450 eV, in the DFT code. The learned potential PET-MAD searched for the face's reconstruction and the film's placing, and DFT relaxed the lowest that it found, with the ceramic's lower half held and the film's outer layers rigid. There is no dipole correction. Each material's crystal and surface energy, and an insulator's band edges, were calculated once beforehand, and aren't among this design's timed runs.", "check_against_measurements": {"summary": "The work of adhesion was compared with published wetting, mostly read at second hand (Harding 1970, Ogino 1973, Li 1992, Gladkikh 2015, and others). Nearly all is of liquid drops, whose works were divided by 0.78, the median ratio of the liquids' measured tensions to the calculated surface energies. On 46 pairs, changes were 0.73 J/m² off, against 0.84 for predicting none, but changes of substrate alone were no better than predicting none, and Fe, Co and Ni on silica came out about 1 J/m² too low. So the least change is supported only for a change of metal. A single contact angle, fitted to all pairs, does better, at 0.60. Pairs that reacted in the laboratory were left out, though some are allowed here, such as Ti on MgO. The angle was not scored, and the height and the barrier are unchecked. Three pairs that were found later, on Y₂O₃ and BaTiO₃, were missed by 0.4 to 0.6 J/m², and leave those figures nearly as they are. Only 16 of the listed crystals were compared, so the rest are unchecked, as are films of Sb, Bi and compounds.", "properties": {"work of adhesion": {"bar": "missed, with an error in a change of 0.73 J/m² where at most 0.45 was allowed, and 73% of signs right where 80% were needed", "least_change_taken_as_resolved": "0.8 J/m²"}}, "failed": {"a work of adhesion's change between two substrates": "an error in a change of 0.68 J/m², against a bar of 0.45 and 0.60 for predicting no change"}}, "warnings": ["This face's ending names its highest atoms, or an ionic crystal's highest cation, which needn't make up its whole outer plane."], "work_of_adhesion_J_per_m2": 1.18, "work_to_part_J_per_m2": 1.18, "work_to_part_before_sides_relax_J_per_m2": 1.5, "work_to_part_by_PET_MAD_J_per_m2": 0.69, "given_back_as_sides_relax_J_per_m2": {"film": 0.04, "ceramic": 0.27}, "contact_angle_degrees": 129, "metal_surface_energy_J_per_m2": 3.24, "ceramic_surface_energy_mean_of_both_faces_J_per_m2": 1.41, "first_layer_above_highest_ceramic_atom_angstrom": 2.02, "first_layer_to_nearest_ceramic_atom": {"Ru–La": {"least_angstrom": 3.14, "mean_angstrom": 3.8, "film_atoms": 10, "film_atoms_near_the_least": 3, "near_means_within_angstrom": 0.35}, "Ru–O": {"least_angstrom": 2.09, "mean_angstrom": 2.9, "film_atoms": 10, "film_atoms_near_the_least": 4, "near_means_within_angstrom": 0.35}, "Ru–Si": {"least_angstrom": 3.18, "mean_angstrom": 3.87, "film_atoms": 10, "film_atoms_near_the_least": 5, "near_means_within_angstrom": 0.35}}, "in_the_top_angstrom_of_a_cell_of_the_bare_face": "4 O and 1 Si", "area_angstrom2": 61.9, "film_principal_strains": [-0.0011, -0.015], "angle_as_laid_between_film_shortest_in_plane_bond_and_face_shortest_repeat_degrees": 19.3, "k_mesh": [4, 3, 1], "electron_barrier_with_HSE06_edges_eV": 2.27, "ceramic_HSE06_gap_on_its_mesh_eV": 6.28, "barrier_range_over_the_middle_atoms_eV": 0.52, "barrier_definition": "The bulk's HSE06 conduction edge, lined up on the electrostatic potential at the slab's middle atoms, less the slab's r²SCAN+rVV10 Fermi level. The range is the span of those atoms' line-ups. That span is between single sites of a thin, relaxed slab, and isn't the mean's error. In 173 test designs the innermost atoms alone moved the mean by at most about 0.25 eV.", "bulk_HSE06_and_r2SCAN_edges_seconds_on_16_CPUs": 377, "crystals": ["La₂SiO₅ is indexed in P21/c, with a = 9.288 Å, b = 7.463 Å, c = 7.031 Å, β = 108.5°, as DFT relaxed it. It started from the Materials Project's entry mp-5152, which PET-MAD relaxed first."], "structure_relaxed_by_PET_MAD": {"cell_angstrom": [[7.031, 0.0, 0.0], [-2.953, 8.806, 0.0], [0.0, 0.0, 33.619]], "elements": ["La", "O", "O", "La", "O", "O", "La", "O", "O", "La", "Si", "O", "O", "O", "O", "Si", "La", "O", "O", "La", "O", "O", "La", "O", "O", "La", "Si", "O", "O", "O", "O", "Si", "La", "O", "O", "La", "O", "O", "La", "O", "O", "La", "Si", "O", "O", "O", "O", "Si", "La", "O", "O", "La", "O", "O", "La", "O", "O", "La", "Si", "O", "O", "O", "O", "Si", "Ru", "Ru", "Ru", "Ru", "Ru", "Ru", "Ru", "Ru", "Ru", "Ru", "Ru", "Ru", "Ru", "Ru", "Ru", "Ru", "Ru", "Ru", "Ru", "Ru", "Ru", "Ru", "Ru", "Ru", "Ru", "Ru", "Ru", "Ru", "Ru", "Ru", "Ru", "Ru", "Ru", "Ru", "Ru", "Ru", "Ru", "Ru", "Ru", "Ru"], "positions_angstrom": [[0.23, 4.058, 5.5], [2.552, 3.244, 5.532], [-1.67, 5.214, 5.526], [2.354, 1.111, 5.811], [1.194, 8.275, 6.487], [0.144, 1.628, 5.527], [5.957, 1.136, 7.429], [1.504, 5.578, 7.096], [-0.82, 3.433, 7.473], [3.935, 4.529, 7.015], [1.456, 7.134, 7.601], [3.751, 1.999, 7.805], [1.385, 1.006, 8.055], [2.86, 7.541, 8.376], [0.318, 7.122, 8.813], [2.566, 1.809, 8.922], [0.106, 4.657, 9.191], [4.874, 5.478, 9.228], [2.184, 3.332, 9.354], [-1.948, 7.829, 9.542], [6.316, 0.836, 10.131], [2.873, 0.88, 10.206], [1.556, 7.848, 10.911], [-1.085, 3.371, 11.02], [1.389, 5.478, 11.103], [3.622, 4.504, 10.999], [6.129, 1.794, 11.424], [3.756, 7.014, 11.508], [-0.803, 7.628, 11.762], [4.873, 1.211, 12.289], [0.327, 1.808, 12.521], [-2.058, 7.032, 12.609], [0.476, 4.358, 12.993], [2.726, 3.421, 12.991], [5.173, 5.483, 13.057], [2.548, 1.034, 13.044], [1.081, 7.962, 14.022], [-2.367, 7.968, 13.876], [6.05, 1.142, 14.683], [1.825, 5.512, 14.862], [-0.762, 3.513, 14.8], [3.981, 4.237, 14.868], [1.502, 7.061, 15.288], [3.834, 1.784, 15.281], [1.362, 1.238, 15.275], [2.718, 7.813, 16.108], [0.331, 6.884, 16.433], [2.53, 1.753, 16.252], [0.269, 4.437, 16.946], [4.913, 5.234, 16.888], [2.461, 3.24, 16.858], [-1.899, 7.501, 16.237], [-0.578, 2.097, 17.288], [2.527, 0.652, 17.461], [1.964, 7.764, 18.664], [-0.852, 3.702, 19.313], [1.987, 5.509, 18.358], [3.753, 4.251, 18.804], [-0.587, 2.149, 18.899], [4.536, 8.149, 18.427], [-0.114, 8.481, 19.694], [5.346, 1.157, 19.526], [0.996, 1.754, 19.398], [1.651, 0.334, 18.868], [3.426, 2.737, 21.762], [0.954, 1.834, 21.703], [5.417, 0.951, 21.668], [1.48, 4.495, 21.768], [-1.057, 3.646, 21.642], [1.968, 7.064, 21.788], [-0.553, 6.228, 21.784], [3.952, 5.378, 21.76], [-0.035, 8.824, 21.755], [-2.583, 7.951, 21.76], [4.466, 3.876, 23.807], [1.924, 2.996, 23.821], [-0.592, 2.126, 23.749], [2.448, 5.637, 23.862], [-0.083, 4.753, 23.813], [2.97, 8.305, 23.813], [0.449, 7.41, 23.847], [-2.07, 6.53, 23.858], [3.938, 1.232, 23.801], [-1.541, 9.18, 23.803], [3.438, 2.708, 25.991], [0.921, 1.828, 25.991], [5.435, 0.947, 25.991], [1.442, 4.47, 25.991], [-1.076, 3.589, 25.991], [1.962, 7.112, 25.991], [-0.555, 6.231, 25.991], [3.959, 5.35, 25.991], [-0.035, 8.873, 25.991], [-2.552, 7.992, 25.991], [4.451, 3.883, 28.119], [1.934, 3.002, 28.119], [-0.584, 2.122, 28.119], [2.454, 5.644, 28.119], [-0.063, 4.763, 28.119], [2.975, 8.286, 28.119], [0.457, 7.405, 28.119], [-2.06, 6.524, 28.119], [3.93, 1.241, 28.119], [-1.539, 9.166, 28.119]]}, "structure_relaxed_by_DFT": {"cell_angstrom": [[7.031, 0.0, 0.0], [-2.953, 8.806, 0.0], [0.0, 0.0, 33.619]], "elements": ["La", "O", "O", "La", "O", "O", "La", "O", "O", "La", "Si", "O", "O", "O", "O", "Si", "La", "O", "O", "La", "O", "O", "La", "O", "O", "La", "Si", "O", "O", "O", "O", "Si", "La", "O", "O", "La", "O", "O", "La", "O", "O", "La", "Si", "O", "O", "O", "O", "Si", "La", "O", "O", "La", "O", "O", "La", "O", "O", "La", "Si", "O", "O", "O", "O", "Si", "Ru", "Ru", "Ru", "Ru", "Ru", "Ru", "Ru", "Ru", "Ru", "Ru", "Ru", "Ru", "Ru", "Ru", "Ru", "Ru", "Ru", "Ru", "Ru", "Ru", "Ru", "Ru", "Ru", "Ru", "Ru", "Ru", "Ru", "Ru", "Ru", "Ru", "Ru", "Ru", "Ru", "Ru", "Ru", "Ru", "Ru", "Ru", "Ru", "Ru"], "positions_angstrom": [[0.23, 4.058, 5.5], [2.552, 3.244, 5.532], [-1.67, 5.214, 5.526], [2.354, 1.111, 5.811], [1.194, 8.275, 6.487], [0.144, 1.628, 5.527], [5.957, 1.136, 7.429], [1.504, 5.578, 7.096], [-0.82, 3.433, 7.473], [3.935, 4.529, 7.015], [1.456, 7.134, 7.601], [3.751, 1.999, 7.805], [1.385, 1.006, 8.055], [2.86, 7.541, 8.376], [0.318, 7.122, 8.813], [2.566, 1.809, 8.922], [0.106, 4.657, 9.191], [4.874, 5.478, 9.228], [2.184, 3.332, 9.354], [-1.948, 7.829, 9.542], [6.316, 0.836, 10.131], [2.873, 0.88, 10.206], [1.556, 7.848, 10.911], [-1.085, 3.371, 11.02], [1.389, 5.478, 11.103], [3.622, 4.504, 10.999], [6.129, 1.794, 11.424], [3.756, 7.014, 11.508], [-0.803, 7.628, 11.762], [4.873, 1.211, 12.289], [0.327, 1.808, 12.521], [-2.058, 7.032, 12.609], [0.472, 4.348, 12.985], [2.731, 3.417, 12.967], [5.17, 5.484, 13.069], [2.545, 1.024, 13.053], [1.105, 7.939, 13.926], [-2.344, 7.988, 13.867], [6.052, 1.145, 14.674], [1.83, 5.491, 14.815], [-0.766, 3.52, 14.797], [3.974, 4.218, 14.869], [1.498, 7.048, 15.208], [3.829, 1.763, 15.292], [1.36, 1.231, 15.274], [2.703, 7.809, 16.039], [0.315, 6.886, 16.341], [2.523, 1.738, 16.265], [0.25, 4.441, 16.951], [4.922, 5.255, 16.84], [2.446, 3.228, 16.866], [-1.907, 7.502, 16.209], [-0.602, 2.031, 17.233], [2.525, 0.624, 17.474], [1.89, 7.81, 18.53], [-0.862, 3.67, 19.244], [1.934, 5.55, 18.291], [3.732, 4.343, 18.777], [-0.622, 2.112, 18.84], [4.493, 8.114, 18.396], [-0.176, 8.424, 19.696], [5.313, 1.144, 19.514], [0.939, 1.705, 19.383], [1.604, 0.295, 18.856], [3.435, 2.731, 21.742], [0.963, 1.837, 21.696], [5.425, 0.949, 21.665], [1.487, 4.498, 21.724], [-1.052, 3.635, 21.626], [2.0, 7.067, 21.751], [-0.539, 6.23, 21.741], [3.972, 5.378, 21.729], [-0.023, 8.834, 21.737], [-2.574, 7.948, 21.742], [4.464, 3.87, 23.775], [1.944, 3.003, 23.776], [-0.58, 2.13, 23.747], [2.453, 5.638, 23.797], [-0.071, 4.766, 23.767], [2.975, 8.291, 23.783], [0.462, 7.404, 23.807], [-2.054, 6.527, 23.806], [3.942, 1.242, 23.786], [-1.54, 9.173, 23.78], [3.452, 2.706, 25.916], [0.934, 1.826, 25.916], [5.448, 0.945, 25.916], [1.455, 4.468, 25.916], [-1.062, 3.587, 25.916], [1.975, 7.109, 25.916], [-0.542, 6.229, 25.916], [3.972, 5.348, 25.916], [-0.021, 8.871, 25.916], [-2.539, 7.99, 25.916], [4.464, 3.881, 28.044], [1.947, 3.0, 28.044], [-0.57, 2.119, 28.044], [2.467, 5.642, 28.044], [-0.05, 4.761, 28.044], [2.988, 8.284, 28.044], [0.471, 7.403, 28.044], [-2.047, 6.522, 28.044], [3.944, 1.239, 28.044], [-1.526, 9.164, 28.044]]}, "run_times": ["search of a film's placings with PET-MAD (104 atoms): 63 s on 16 vCPUs (Intel Xeon).", "r²SCAN+rVV10 relaxation of a slab, 5 runs (40 to 104 atoms): 49 to 396 s each on 16 vCPUs (AMD EPYC).", "r²SCAN+rVV10 levels of a slab (104 atoms): 77 s on 16 vCPUs (AMD EPYC)."]}